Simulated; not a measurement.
{"formula": "SrTcO3", "space_group": "Pm-3m", "property": "electric field gradients and quadrupole couplings", "method": {"name": "r²SCAN", "program": "dft", "known_error": "In our tests on 74 crystals, none a known magnet or with a U, 83 quadrupole couplings lay typically 10% from the measured ones, but small ones can be far off, and in four salts with nearly degenerate d orbitals Fe's Mössbauer splittings were mostly 1.6 to 3 times too large."}, "notes": ["The gradients are for atoms at rest. Vzz is the tensor's principal value of largest size. A coupling is the size of eQVzz/h, for the isotope's tabulated quadrupole moment Q (Stone, IAEA, INDC(NDS)-0833, 2021).", "The gradients are those of the magnetic state, whose order, uneven filling of the orbitals or slight distortion can give a site a gradient or an asymmetry that the structure's symmetry forbids. Where it makes a site's atoms differ, the largest is given. An NQR line leaves out the hyperfine field of that order, which would split it.", "The remaining notes are on the crystal's structure and ground state.", "A real form can lie above another if it is made at high pressure or temperature. DFT can also misrank two forms, as r²SCAN puts rutile above anatase, and hcp Co above bcc.", "r²SCAN can choose the wrong magnetic order, or give one to a crystal that really has none."], "caution": "The crystal's structure or ground state is in some doubt; see the notes after the results.", "values": {"sites": {"Sr": {"Vzz_1e21_V_per_m2": 0.0}, "Tc": {"Vzz_1e21_V_per_m2": 0.0}, "O": {"Vzz_1e21_V_per_m2": 7.37, "asymmetry": 0.0, "Vzz_axis": "along ⟨100⟩ (towards a neighbouring Tc)", "isotope": "17O", "quadrupole_coupling_size_MHz": 4.56, "highest_NQR_line_MHz": 1.37}}}, "structure": {"cell": {"a": 3.962}, "sites": [["Sr", "1a", 0, 0, 0], ["Tc", "1b", 0.5, 0.5, 0.5], ["O", "3c", 0, 0.5, 0.5]], "relaxed_in": "r²SCAN", "starting_structure": "a calculated one from the Materials Project"}, "ground_state": {"method": "r²SCAN", "program": "dft", "energy_above_hull_meV_per_atom": 10, "magnetic_order": "antiferromagnetic"}, "notes_on_the_results": {"notes": ["Among the atoms of O, Vzz lies along 3 different directions.", "By Löwdin's projections, O's p orbital along the axis of Vzz holds 1.53 electrons, and the two across it 1.73 each on average. These counts move charge from anions to cations, so they compare only between sites with like neighbours, and to about 0.03 electron. In our tests such counts followed large changes of a gradient, but not always those of about 10%.", "The remaining notes are on the crystal's structure and ground state.", "The crystal lies 10 meV per atom above another structure of this formula, one from the Materials Project in space group Pnma.", "Without a U, the gap in r²SCAN of a compound with moments on an open d shell can be several times too narrow."]}, "run_times": {"this_property": ["r²SCAN single point with electric field gradients (10 atoms, 7×7×7 k-mesh, spin-polarised): 11 s on 4 vCPUs (AMD EPYC).", "r²SCAN single point (10 atoms, 7×7×7 k-mesh, spin-polarised): 12 s on 4 vCPUs (AMD EPYC).", "Together these used 92 vCPU-seconds."]}}